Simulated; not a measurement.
{"formula": "VRu", "space_group": "Pm-3m", "property": "magnetic ground state among collinear orders", "method": {"name": "r²SCAN", "program": "dft", "known_error": "On metals of V to Ni other than oxides and halides in our tests, it told rightly whether a magnet has a net moment or is an antiferromagnet in 82 of 96, made strong magnets' net moments 14% too large on average, and gave moments to 13 of 22 that have no magnetic order."}, "notes": ["The moments are spins alone, and a site's is that within a sphere whose radius is about 0.4 of its atom's shortest bond.", "The polarisation is averaged over about 0.1 eV.", "Moments that are too large can reverse the polarisation's sign, as they do in iron.", "A real form can lie above another if it is made at high pressure or temperature. DFT can also misrank two forms, as r²SCAN puts rutile above anatase, and hcp Co above bcc.", "In our tests r²SCAN made most magnetic metals' net moments too large, a few by over half. A weak moment can be several times too large, and even a large one may not be real."], "caution": "Some of these results are doubtful; see the notes after them.", "structure": {"cell": {"a": 2.996}, "sites": [["V", "1a", 0, 0, 0], ["Ru", "1b", 0.5, 0.5, 0.5]], "relaxed_in": "r²SCAN", "starting_structure": "a measured one from the Crystallography Open Database"}, "values": {"magnetic_order": "ferromagnetic", "kind_of_order_is_decided_in_this_method": true, "net_moment_μB_per_formula_unit": 0.8, "magnetisation_T": 0.35, "site_moments_μB": {"V": 0.93, "Ru": -0.21}, "spin_polarisation_at_fermi_level_percent": 70, "list_of_orders": [{"order": "parallel spins", "energy_meV_per_magnetic_atom": 0}, {"order": "spins opposed in 1/3 of the V–V pairs at 3.00 Å (0.6 μB on V)", "energy_meV_per_magnetic_atom": 49}, {"order": "spins opposed in 1/6 of the V–V pairs at 3.00 Å (0.7 μB on V)", "energy_meV_per_magnetic_atom": 50}, {"order": "spins opposed in 2/3 of the V–V pairs at 3.00 Å (0.6 μB on V)", "energy_meV_per_magnetic_atom": 53}]}, "ground_state": {"method": "r²SCAN", "program": "dft", "energy_above_hull_meV_per_atom": 17}, "notes_on_the_results": {"notes": ["By their coarse meshes of k-points, the list's energies can be several meV off.", "The crystal's relaxation began in space group P4/mmm with 2 atoms in the primitive cell, and ended within 0.03 Å of the higher symmetry of space group Pm-3m.", "Another structure of this formula, one from OQMD in space group Pmma, lies 6 meV per atom below the crystal.", "This is the lowest state found from seven collinear starts. The list's distances and energies, per V, are from rougher runs with fewer k-points, on the structure relaxed from parallel spins. The list leaves out further states, from +61 up."]}}